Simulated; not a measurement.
{"formula": "In2Te2S", "space_group": "Imm2", "property": "electric field gradients and quadrupole couplings", "method": {"name": "r²SCAN+rVV10", "program": "dft", "known_error": "In our tests on 74 crystals, 83 quadrupole couplings of various elements lay typically 10% from the measured ones, and within 25% four times in five, though small ones can be far off."}, "notes": ["The gradients are for atoms at rest. Vzz is the tensor's principal value of largest size. A coupling is the size of eQVzz/h, for the isotope's tabulated quadrupole moment Q (Stone, IAEA, INDC(NDS)-0833, 2021).", "Spin–orbit coupling is left out, which can move the gradients at and beside In and Te. In our tests it moved some heavy elements' by next to nothing, and Bi's in Bi₂Se₃ by over half.", "The remaining notes are on the crystal's structure and ground state.", "The gap in r²SCAN+rVV10 is typically 20 to 30% too narrow, by our tests.", "With spin–orbit coupling a gap in r²SCAN+rVV10 is usually too narrow, so it needn't be nearer the real one than the gap without."], "values": {"sites": {"In": {"Vzz_1e21_V_per_m2": -9.6, "asymmetry": 0.05, "Vzz_axis": "towards a neighbouring S", "isotope": "115In", "quadrupole_coupling_size_MHz": 179, "highest_NQR_line_MHz": 29.9}, "Te": {"Vzz_1e21_V_per_m2": -20.1, "asymmetry": 0.34}, "S": {"Vzz_1e21_V_per_m2": -14.5, "asymmetry": 0.49, "isotope": "33S", "quadrupole_coupling_size_MHz": 24.4, "highest_NQR_line_MHz": 12.7}}}, "structure": {"cell": {"a": 4.362, "b": 12.73, "c": 5.889}, "sites": [["In", "4d", 0, 0.1507, 0], ["Te", "4d", 0, 0.3532, 0.1906], ["S", "2a", 0, 0, 0.2505]], "relaxed_in": "r²SCAN+rVV10", "starting_structure": "a calculated one, made by putting other elements into a structure from the Materials Project or the Crystallography Open Database and relaxing it with the learned potential PET-OMat"}, "ground_state": {"method": "r²SCAN+rVV10", "program": "dft", "energy_above_hull_meV_per_atom": 45, "magnetic_order": "none"}, "notes_on_the_results": {"notes": ["Among the atoms of In, Vzz lies along 2 different directions.", "By Löwdin's projections, In's p orbital along the axis of Vzz holds 0.56 electrons, and the two across it 0.56 each on average. These counts move charge from anions to cations, so they compare only between sites with like neighbours, and to about 0.03 electron. In our tests an imbalance of under 0.2 electron followed the gradient poorly."]}, "run_times": {"this_property": ["r²SCAN+rVV10 single point with electric field gradients (5 atoms, 240 k-points): 16 s on 4 vCPUs (Intel Xeon).", "r²SCAN+rVV10 single point (5 atoms, 240 k-points): 19 s on 4 vCPUs (Intel Xeon).", "Together these used 2.3 vCPU-minutes."]}}